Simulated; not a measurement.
{"formula": "BaZn2(BO3)2", "space_group": "P-1", "property": "dielectric response", "method": {"name": "r²SCAN perturbation theory, at 0 K", "program": "dft", "known_error": "In our tests against measurements, in r²SCAN, electronic permittivities of main-group and closed-shell compounds were typically 4% too high (65 crystals), and static ones under 20 were 4% off (85, mostly measured at room temperature)."}, "notes": ["The indices and the reflectance, at normal incidence, hold well below the gap and above the vibrations, and the polarisability is by Clausius and Mossotti's relation. A single permittivity is a mean over directions, and the single index and the reflectance follow from the mean electronic permittivity. The principal indices are listed lowest first, and the birefringence is their spread.", "Tensors have x along a and y in the plane of a and b, and a Born tensor is that of the atom at its site's listed position, with a row for each direction of the field. An element's sites are numbered in the structure's order.", "The listed frequencies are harmonic, at Γ and transverse, with each degenerate set given once. Stability away from Γ wasn't calculated.", "The remaining notes are on the crystal's structure and ground state.", "The gap in r²SCAN is typically 20 to 30% too narrow, by our tests."], "caution": "The crystal's structure or ground state is in some doubt; see the notes after the results.", "structure": {"cell": {"a": 4.964, "b": 5.14, "c": 6.901, "alpha": 86.95, "beta": 72.48, "gamma": 62.17}, "sites": [["Ba", "1a", 0, 0, 0], ["Zn", "2i", 0.439, 0.3073, 0.6414], ["B", "2i", 0.2578, 0.3154, 0.279], ["O", "2i", 0.0186, 0.5497, 0.2283], ["O", "2i", 0.3105, 0.032, 0.2489], ["O", "2i", 0.4819, 0.3506, 0.3439]], "relaxed_in": "r²SCAN", "starting_structure": "a calculated one from the Alexandria database"}, "values": {"static_permittivity": 11.6, "electronic_permittivity": 2.93, "ionic_permittivity": 8.67, "refractive_index": 1.71, "principal_refractive_indices": [1.651, 1.725, 1.757], "birefringence": 0.106, "reflectance_below_the_gap": 0.069, "electronic_polarisability_Å3_per_formula_unit": 13.8, "static_permittivity_tensor": [[14.0, 0.84, -3.7], [0.84, 8.18, 1.83], [-3.7, 1.83, 12.6]], "electronic_permittivity_tensor": [[2.97, -0.03, 0.1], [-0.03, 3.05, -0.06], [0.1, -0.06, 2.77]], "born_charges_e": [{"site": "Ba", "mean": 2.73, "tensor": [[2.67, 0.1, 0.17], [0.18, 2.5, -0.12], [0.08, -0.08, 3.01]]}, {"site": "Zn", "mean": 2.01, "tensor": [[2.03, 0.04, -0.06], [-0.12, 2.15, -0.17], [-0.02, -0.2, 1.87]]}, {"site": "B", "mean": 2.04, "tensor": [[2.54, -0.42, 0.81], [0.08, 2.86, 0.08], [0.79, 0.08, 0.73]]}, {"site": "O1", "mean": -1.82, "tensor": [[-1.87, 0.71, -0.05], [0.55, -2.32, 0.34], [0.01, 0.3, -1.28]]}, {"site": "O2", "mean": -1.78, "tensor": [[-1.64, -0.11, -0.39], [-0.3, -2.52, -0.04], [-0.38, -0.01, -1.17]]}, {"site": "O3", "mean": -1.82, "tensor": [[-2.38, -0.27, -0.38], [-0.3, -1.42, -0.16], [-0.44, -0.13, -1.67]]}], "infrared_active_frequencies_cm-1": [54, 88, 119, 145, 170, 272, 294, 367, 425, 599, 654, 732, 943, 1187, 1288], "permittivity_that_each_adds": [3.91, 1.45, 0.41, 0.41, 0.36, 0.66, 0.56, 0.38, 0.04, 0.01, 0.02, 0.06, 0.02, 0.19, 0.2], "other_optical_frequencies_cm-1": [69, 118, 139, 169, 175, 290, 348, 370, 382, 605, 669, 756, 958, 1196, 1299], "highest_polar_longitudinal_frequency_cm-1": 1413}, "ground_state": {"method": "r²SCAN", "program": "dft", "energy_above_hull_meV_per_atom": 38, "magnetic_order": "none"}, "notes_on_the_results": {"notes": ["Of the 8.67 that the ions add to the mean permittivity, 3.91 comes from the vibration at 54 cm⁻¹ (kinetic energy 65% O and 25% Ba) and 1.45 from that at 88 cm⁻¹ (52% Ba, 32% O and 13% Zn). The polar vibrations' mean frequency, weighted by what each adds and taken over inverse squares, is 74 cm⁻¹.", "The lowest optical vibration's kinetic energy is 65% O and 25% Ba, and the highest one's 74% B and 26% O.", "The structure's symmetry forbids piezoelectricity.", "The remaining notes are on the crystal's structure and ground state.", "Another structure of this formula, a measured one (COD 1511004) in space group P2_12_12_1, lies 33 meV per atom below the crystal."]}, "run_times": {"this_property": ["r²SCAN DFPT Γ-point phonons, permittivity and Born charges with their ground state (11 atoms, 75 k-points, further k-points of its own for the field's response): 32 s on 16 vCPUs (Intel Xeon)."]}}